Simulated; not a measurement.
{"formula": "Ac2Ir5B4", "space_group": "Fmmm", "property": "relaxed structure and formation energy", "method": {"name": "r²SCAN", "program": "our DFT code", "known_error": "On alloys and other crystals with few anions or none in our tests, it missed measured formation enthalpies by 0.05 eV per atom and volumes by 1.5% on average."}, "notes": ["A learned potential took the relaxation's first steps, and DFT finished it. No distortion of lower symmetry was looked for, except any that an order of spins or orbitals brings, so the crystal may be unstable against one.", "The values with spin–orbit coupling rest on a further run, with no atom moved. All the others leave it out. In our tests on six compounds, our DFT code and VASP differed by 0.01 eV per atom on average in the coupling's effect on the formation energy.", "The hull is built from a list of measured and predicted phases of these elements, in the same method. Most of those were relaxed by a learned potential and then loosely by DFT, which in a few left the potential's cell as it was.", "In our tests the cohesive energies of 22 transition metals missed by 0.4 eV per atom on average, and a compound carries its elements' errors in proportion.", "The states at the Fermi level are averaged over about 0.1 eV.", "A label such as Ir1 counts that element's sites, in the structure's order.", "The formation energy is relative to fcc Ac, fcc Ir and α-rhombohedral B.", "Our list of phases has no other structure of this formula, so none was compared.", "Actinium has no stable isotope, so this crystal is radioactive."], "values": {"formation_energy_eV_per_atom": -0.719, "energy_above_hull_meV_per_atom": 2, "cohesive_energy_eV_per_atom": 6.85, "band_gap_eV": 0.0, "states_at_fermi_level_per_eV_per_atom": 0.22, "unenhanced_sommerfeld_coefficient_mJ_per_K2_per_mol_of_atoms": 0.52, "density_g_per_cm3": 14.64, "volume_Å3_per_atom": 15.03, "magnetic_order": "none", "formation_energy_with_spin_orbit_eV_per_atom": -0.705, "band_gap_with_spin_orbit_eV": 0.0, "states_at_fermi_level_with_spin_orbit_per_eV_per_atom": 0.24, "dimensions_of_bonding": 3, "is_polar": false, "nearest_neighbours_Å": {"Ir–B": 2.17, "Ac–B": 3.1}, "neighbours": {"Ac": "8 B (2 at 3.10, 4 at 3.28 and 2 at 3.47 Å), 10 Ir (4 at 3.17, 2 at 3.25 and 4 at 3.37 Å) and 3 Ac (1 at 3.30 and 2 at 3.70 Å)", "Ir1": "4 B at 2.24 Å, 4 Ir at 2.94 Å and 4 Ac at 3.25 Å", "Ir2": "4 B at 2.21 Å, 6 Ir (2 at 2.80, 2 at 2.86 and 2 at 2.94 Å) and 4 Ac at 3.37 Å", "Ir3": "4 B at 2.17 Å, 4 Ir (2 at 2.80 and 2 at 2.86 Å) and 4 Ac at 3.17 Å", "B": "5 Ir (2 at 2.17, 2 at 2.21 and 1 at 2.24 Å) and 3 Ac (1 at 3.10 and 2 at 3.28 Å)"}, "lowest_mixture_of_other_formulas": [{"formula": "AcIr2B2", "space_group": "Fddd", "share_of_atoms": 0.606, "formation_energy_eV_per_atom": -0.778, "structure_is_by_analogy": true}, {"formula": "Ac2Ir9B6", "space_group": "P6/mmm", "share_of_atoms": 0.258, "formation_energy_eV_per_atom": -0.617, "structure_is_from": "Alexandria"}, {"formula": "Ac2Ir5B2", "space_group": "R-3m", "share_of_atoms": 0.136, "formation_energy_eV_per_atom": -0.659, "structure_is_by_analogy": true}], "energy_above_that_mixture_meV_per_atom": 2}, "structure": {"cell": {"a": 5.606, "b": 10.321, "c": 11.433}, "sites": [["Ac", "8i", 0, 0, 0.3555], ["Ir", "4a", 0, 0, 0], ["Ir", "8e", 0.25, 0.25, 0], ["Ir", "8f", 0.25, 0.25, 0.25], ["B", "16m", 0, 0.1641, 0.1279]], "relaxed_in": "r²SCAN", "before_relaxation": {"source": "a calculated one, made by putting other elements into a structure from the Materials Project or the Crystallography Open Database and relaxing it with the learned potential PET-OMat", "space_group": "Fmmm", "cell": {"a": 5.634, "b": 10.332, "c": 11.49}, "sites": [["Ac", "8i", 0, 0, 0.3553], ["Ir", "4a", 0, 0, 0], ["Ir", "8e", 0.25, 0.25, 0], ["Ir", "8f", 0.25, 0.25, 0.25], ["B", "16m", 0, 0.1624, 0.1285]]}}, "notes_on_the_results": {"notes": ["The relaxed crystal is itself among the listed phases, one from OQMD.", "No lower state came from starting with parallel spins."]}, "run_times": {"relaxation_and_ground_state": ["The learned potential PET-MAD, first guess at the structure, which DFT may not use (11 atoms): 9 s on 4 vCPUs (AMD EPYC).", "Our DFT code, r²SCAN single point, 4 runs (11 atoms): from 21 s (4×4×4 k-mesh, spin-polarised) to 91 s (240 k-points, spin-polarised, light settings) on 4 vCPUs (Intel Xeon), summing to 3.1 min.", "Our DFT code, r²SCAN single point (11 atoms, 640 k-points): 15 s on 16 vCPUs (Intel Xeon).", "Our DFT code, r²SCAN relaxation (11 atoms, 240 k-points, 6 steps): 45 s on 16 vCPUs (Intel Xeon).", "Our DFT code, r²SCAN single point with band energies (11 atoms, 256 k-points, bands at 258 k-points): 24 s on 16 vCPUs (Intel Xeon).", "Our DFT code, r²SCAN single point with density of states (11 atoms, 5×5×5 k-mesh, 10×10×10 k-mesh for the density of states): 12 s on 16 vCPUs (Intel Xeon).", "Our DFT code, r²SCAN+SOC single point with density of states (11 atoms, 5×5×5 k-mesh, 10×10×10 k-mesh for the density of states): 4.4 min on 16 vCPUs (Intel Xeon).", "Together these used 1.8 vCPU-hours."]}}